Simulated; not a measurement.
{"formula": "Rb4NaH5", "space_group": "R-3m", "property": "effective masses", "method": {"name": "r²SCAN without spin–orbit coupling or phonons, as the bare bands' conductivity masses, averaged over each edge's carriers at 300 K", "program": "The DFT code and BoltzTraP2 26.3.1", "known_error": "In our tests against HSE06 with spin–orbit coupling, r²SCAN's mean masses were 8% off for the electrons of 12 semiconductors and 13% off for the holes of nine, which were mostly too light."}, "notes": ["A carrier's mass is the harmonic mean over directions.", "The distance to the next band is the least at one k-point, among the states within 0.1 eV of the edge.", "Coordinates of k are in the reciprocal axes of the conventional cell.", "The remaining notes are on the crystal's structure and ground state.", "The gap in r²SCAN is typically 20 to 30% too narrow, by our tests."], "values": {"electron_mass_mₑ": 0.51, "electron_masses_by_direction_mₑ": {"in the ab plane": 0.49, "along c": 0.57}, "electron_density_of_states_mass_mₑ": 1.3, "effective_density_of_conduction_states_at_300_K_per_cm3": 3.8e+19, "conduction_bottom_at": "zone-boundary point k = (0.5, 0, 0.5)", "distance_to_the_next_conduction_band_eV": 0.24, "hole_mass_mₑ": 1.9, "hole_masses_by_direction_mₑ": {"in the ab plane": 1.9, "along c": 1.9}, "hole_density_of_states_mass_mₑ": 3.8, "effective_density_of_valence_states_at_300_K_per_cm3": 1.8e+20, "valence_top_at": "zone-boundary point k = (0, 0.5, 1)", "distance_to_the_next_valence_band_eV": 0.02}, "structure": {"cell": {"a": 4.061, "c": 50.68}, "sites": [["Rb", "6c", 0, 0, 0.2018], ["Rb", "6c", 0, 0, 0.3946], ["Na", "3a", 0, 0, 0], ["H", "3b", 0, 0, 0.5], ["H", "6c", 0, 0, 0.0964], ["H", "6c", 0, 0, 0.3076]], "relaxed_in": "r²SCAN", "starting_structure": "a calculated one from the Alexandria database"}, "ground_state": {"method": "r²SCAN", "program": "dft", "energy_above_hull_meV_per_atom": 39, "magnetic_order": "none"}, "run_times": {"this_property": ["r²SCAN single point with band energies (10 atoms, 49 k-points, bands at 28 k-points): 11 s on 4 vCPUs (Intel Xeon).", "r²SCAN single point with band energies, 5 runs (10 atoms, 49 k-points): from 7 s (bands at 254 k-points) to 25 s (bands at 320 k-points) on 16 vCPUs (Intel Xeon), summing to 63 s.", "BoltzTraP2, band interpolation and Boltzmann transport (10 atoms, 7 bands, 664 irreducible k-points): 25 s on 4 vCPUs (AMD EPYC).", "Together these used 19 vCPU-minutes."]}}